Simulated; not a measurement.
{"material": "bilayer NbFeTe₂", "family": "van der Waals bilayers", "design": {"layer": "NbFeTe2"}, "joint": "bilayer NbFeTe₂", "method": "Two layers in vacuum, at 0 K, with their atoms and lattice relaxed in r²SCAN+rVV10 (PAW, 500 eV, and 700 eV for the lattice). They are also pressed up to 1.2 Å closer and relaxed again, and the lower minimum is kept. Stiffnesses are those between the layers' centres of mass, with each plane of atoms free to move as a whole, and that for shear is the mean of two directions. The parted layers keep the joint's lattice. Where a crystal has two unlike gaps that alternate, only one is calculated. Band gaps are found on a k-mesh, where any spin–orbit shift is r²SCAN's, and any shift to HSE06 is interpolated from a mesh that may be coarser. Energies and forces have no spin–orbit coupling or dipole correction. No other stacking, magnetic order or charge-density wave is sought.", "check_against_measurements": {"summary": "Against the shear modes of few-layer graphene, hBN and 18 stacks of chalcogenides, measured by Raman scattering or pump and probe, the mean shear stiffness was 38% off in a change between two of them, and it met the check's bar only without Bi₂Te₃ (Zhao et al., 2014), which had been set aside beforehand. It was too low in every case, and by 26 to 62% in the tellurides, among them MnBi₂Te₄ (Bartram et al., 2022), the only magnet or ternary, and one crystal's softer direction was threefold off (Froehlicher et al., 2017). Against breathing modes the normal stiffness was too low in 17 of 20 crystals, and most of its error is from Bi₂Te₃ and MnBi₂Te₄, whose measurements others contradict. The gap was 0.15 Å wider on average than 26 bulk crystals' (Crystallography Open Database), or 0.08 Å without the four whose outermost atoms are pnictogens. The work of separation missed its bar, and at 0.19 J/m² off in a change did no better than predicting none.", "properties": {"shear stiffness": {"bar": "met", "least_change_taken_as_resolved": "40%"}, "normal stiffness": {"bar": "missed, with an error in a change of 76% on all 20 crystals, against a bar of 28%, and 104% for predicting no change", "least_change_taken_as_resolved": "80%"}, "gap between the layers": {"bar": "missed, with an error in a change of 0.33 Å, against a bar of 0.15, and 0.64 for predicting no change", "least_change_taken_as_resolved": "0.35 Å"}}, "failed": {"work of separation": "an error in a change of 0.19 J/m², against a bar of 0.10 and 0.19 for predicting no change"}}, "caution": "Some of these results are doubtful; see the notes after them.", "start": "The layers began as they lie in a measured crystal, of space group 14 (the Crystallography Open Database's entry 7132970; Stepanova et al., Chemical Communications, 2024). Their gap began at 2.65 Å. Once relaxed, they were pressed 1.2 Å closer and relaxed again, which led to the same energy, within 0.002 J/m².", "spins": "The spins began parallel. In one layer as it began, they lower the cell's energy by 2.82 eV. The cell's moment is 15.96 μB.", "k_mesh": [9, 7], "values": {"normal_stiffness_GPa_per_nm": 58.4, "breathing_mode_per_cm": 25.1, "breathing_mode_share_of_rigid_motion": 1.0, "shear_stiffness_GPa_per_nm": 11.6, "shear_modes_per_cm": [3.6, 15.4], "gap_between_outermost_nuclei_angstrom": 2.84, "nearest_atoms": "Te–Te", "nearest_distance_angstrom": 3.95, "work_of_separation_J_per_m2": 0.354, "rigid_pull_angstrom_and_J_per_m2": [[-0.359, 0.0549], [-0.179, 0.0115], [0.001, 0.0], [0.181, 0.0084], [0.361, 0.0284], [0.541, 0.0544], [0.721, 0.0825], [0.901, 0.1106], [1.081, 0.1373]], "one_layer_as_it_lies_in_the_joint": {"method": "HSE06 without spin–orbit coupling", "band_gap_eV": 0}, "bilayer": {"method": "HSE06 without spin–orbit coupling", "band_gap_eV": 0}}, "structure_before_relaxing": {"lattice_angstrom": [[6.305, 0.0, 0.0], [0.0, 7.992, 0.0], [0.0, 0.0, 25.92]], "symbols": ["Fe", "Nb", "Te", "Nb", "Te", "Te", "Fe", "Nb", "Nb", "Te", "Fe", "Te", "Te", "Fe", "Te", "Te", "Fe", "Nb", "Te", "Nb", "Te", "Te", "Fe", "Nb", "Nb", "Te", "Fe", "Te", "Te", "Fe", "Te", "Te"], "positions_angstrom": [[5.381, 3.927, 8.517], [3.016, 5.559, 9.187], [4.739, 4.298, 11.003], [6.168, 6.429, 9.459], [4.774, 5.921, 7.01], [4.683, 1.925, 7.01], [0.924, 4.065, 10.129], [3.289, 2.433, 9.459], [0.137, 1.563, 9.187], [1.566, 3.694, 7.643], [2.228, 0.069, 10.129], [1.622, 6.067, 11.636], [1.586, 7.69, 7.643], [4.077, 7.923, 8.517], [4.719, 0.302, 11.003], [1.531, 2.071, 11.636], [5.381, 4.223, 15.791], [3.016, 5.855, 16.461], [4.739, 4.594, 18.277], [6.168, 6.725, 16.733], [4.774, 6.217, 14.284], [4.683, 2.221, 14.284], [0.924, 4.361, 17.403], [3.289, 2.729, 16.733], [0.137, 1.859, 16.461], [1.566, 3.99, 14.917], [2.228, 0.365, 17.403], [1.622, 6.363, 18.91], [1.586, 7.986, 14.917], [4.077, 0.227, 15.791], [4.719, 0.598, 18.277], [1.531, 2.367, 18.91]], "layer": [0, 0, 0, 0, 0, 0, 0, 0, 0, 0, 0, 0, 0, 0, 0, 0, 1, 1, 1, 1, 1, 1, 1, 1, 1, 1, 1, 1, 1, 1, 1, 1]}, "structure": {"lattice_angstrom": [[6.3676, 0.0, 0.0], [0.0, 8.0938, 0.0], [0.0, 0.0, 27.0]], "symbols": ["Fe", "Nb", "Te", "Nb", "Te", "Te", "Fe", "Nb", "Nb", "Te", "Fe", "Te", "Te", "Fe", "Te", "Te", "Fe", "Nb", "Te", "Nb", "Te", "Te", "Fe", "Nb", "Nb", "Te", "Fe", "Te", "Te", "Fe", "Te", "Te"], "positions_angstrom": [[5.477, 3.909, 9.015], [3.01, 5.54, 9.635], [4.771, 4.354, 11.498], [6.189, 6.519, 9.96], [4.85, 5.941, 7.516], [4.701, 1.894, 7.516], [0.888, 4.103, 10.58], [3.362, 2.472, 9.96], [0.173, 1.493, 9.635], [1.601, 3.653, 8.093], [2.296, 0.056, 10.58], [1.664, 6.121, 12.08], [1.583, 7.7, 8.093], [4.074, 7.956, 9.015], [4.78, 0.307, 11.498], [1.52, 2.074, 12.08], [5.48, 4.291, 16.419], [3.005, 5.922, 17.039], [4.766, 4.741, 18.906], [6.194, 6.9, 17.364], [4.848, 6.32, 14.919], [4.703, 2.273, 14.919], [0.89, 4.485, 17.984], [3.357, 2.853, 17.364], [0.178, 1.875, 17.039], [1.596, 4.039, 15.501], [2.294, 0.438, 17.984], [1.666, 6.499, 19.483], [1.587, 8.086, 15.501], [4.071, 0.244, 16.419], [4.785, 0.694, 18.906], [1.517, 2.453, 19.483]], "layer": [0, 0, 0, 0, 0, 0, 0, 0, 0, 0, 0, 0, 0, 0, 0, 0, 1, 1, 1, 1, 1, 1, 1, 1, 1, 1, 1, 1, 1, 1, 1, 1]}, "notes_on_the_results": {"warnings": ["The lack of a band gap may be false. Many crystals with a partly filled d shell owe theirs to opposed spins, ordered orbitals or a distortion, and none of those was sought."]}, "run_times": ["r²SCAN+rVV10 single points, 2 runs (16 atoms): 19 to 51 s each on 16 vCPUs (AMD EPYC).", "r²SCAN+rVV10 relaxation of the lattice in the DFT code, 2 runs (32 atoms): 1,030 to 1,119 s each on 16 vCPUs (AMD EPYC).", "r²SCAN+rVV10 relaxation, 3 runs (16 to 32 atoms): 92 to 1,164 s each on 16 vCPUs (AMD EPYC, Intel Xeon).", "r²SCAN+rVV10 single points, 102 runs (32 atoms): 69 to 596 s each on 16 vCPUs (AMD EPYC, Intel Xeon).", "r²SCAN+rVV10 band edges, 4 runs (16 to 32 atoms): 38 to 235 s each on 16 vCPUs (AMD EPYC).", "HSE06 band edges, 2 runs (16 to 32 atoms): 1,127 to 6,740 s each on 16 vCPUs (AMD EPYC, Intel Xeon)."]}